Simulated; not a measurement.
{"formula": "TaCoRuIr", "space_group": "Pmmm", "property": "magnetic ground state among collinear orders", "method": {"name": "r²SCAN", "program": "dft", "known_error": "On metals of V to Ni other than oxides and halides in our tests, it told rightly whether a magnet has a net moment or is an antiferromagnet in 82 of 96, made strong magnets' net moments 14% too large on average, and gave moments to 13 of 22 that have no magnetic order. Its competing phases and elements may have used any of our builds. Put on one zero, their energies agreed within 0.13 meV per atom in nine of ten, but about one magnetic run in fifty ended in another state."}, "notes": ["The moments are spins alone, and a site's is that within a sphere whose radius is about 0.4 of its atom's shortest bond.", "The values with spin–orbit coupling rest on a further run, with no atom moved and the spins started along c. All the others leave it out.", "r²SCAN puts the magnetic metals Cr, Fe and Co too low in energy beside many of their compounds, so one that has been made can seem unstable, most of all where that element is among its competing phases.", "Plain r²SCAN's moments in the antiferromagnetic metals that we tested were about right where the measured ones are large, but 1 to 2 μB too high where those are about 2 μB or less. Plain r²SCAN also gives moments, small or large, to many metals that have no magnetic order."], "caution": "Some of these results are doubtful; see the notes after them.", "structure": {"cell": {"a": 3.727, "b": 3.863, "c": 3.869}, "sites": [["Ta", "1a", 0, 0, 0], ["Co", "1g", 0, 0.5, 0.5], ["Ru", "1f", 0.5, 0.5, 0], ["Ir", "1d", 0.5, 0, 0.5]], "relaxed_in": "r²SCAN", "starting_structure": "a calculated one from the Alexandria database"}, "values": {"magnetic_order": "antiferromagnetic", "kind_of_order_is_decided_in_this_method": true, "net_moment_μB_per_formula_unit": 0.0, "site_moments_μB": {"Co": [1.34, -1.34], "Ru": [0.12, -0.12]}, "with_spin_orbit": {"sizes_of_spin_moments_μB": {"Co": 1.33}}, "without_it_on_the_same_k_points": {"sizes_of_spin_moments_μB": {"Co": 1.34}}, "list_of_orders": [{"order": "the ground state's order (spins opposed in none of the Co–Co pairs at 3.75 Å, all at 3.82 Å and none at 3.86 Å)", "energy_meV_per_magnetic_atom": -55}, {"order": "spins opposed in none of the Co–Co pairs at 3.75 Å, all at 3.82 Å and half at 3.86 Å", "energy_meV_per_magnetic_atom": -46}, {"order": "spins opposed in none of the Co–Co pairs at 3.75 Å, all at 3.82 Å and all at 3.86 Å", "energy_meV_per_magnetic_atom": -44}, {"order": "spins opposed in none of the Co–Co pairs at 3.75 Å, none at 3.82 Å and all at 3.86 Å", "energy_meV_per_magnetic_atom": -38}, {"order": "spins opposed in all of the Co–Co pairs at 3.75 Å, none at 3.82 Å and all at 3.86 Å (1.1 μB on Co)", "energy_meV_per_magnetic_atom": -14.9}, {"order": "parallel spins (0.8 μB on Co)", "energy_meV_per_magnetic_atom": 0}]}, "ground_state": {"method": "r²SCAN", "program": "dft", "energy_above_hull_meV_per_atom": 58}, "notes_on_the_results": {"notes": ["By their coarse meshes of k-points, the list's energies can be several meV off.", "Spins are parallel out to 3.73 Å, and opposed in half of the Co–Co pairs at 3.87 Å and in half at 5.37 Å. The spins form alternating (010) layers, 3.9 Å apart.", "This is the lowest state found from 11 collinear starts. The list's distances and energies, per Co, are from rougher runs with fewer k-points, on the structure relaxed from parallel spins. With the two compared states relaxed and with the full k-points, this state lies 61 meV per Co below parallel spins. The list leaves out further states, from +5.5 up."]}}